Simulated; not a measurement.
{"formula": "VWSe2S2", "space_group": "P-6m2", "property": "refractive index and optical absorption", "method": {"name": "r²SCAN+rVV10 by independent particles, moved to HSE06's gap, without excitons, local fields, phonons or spin–orbit coupling", "program": "dft", "known_error": "We have no test on magnets, and in our tests on 54 other crystals with direct gaps over 1.2 eV, it missed the refractive index measured below the gap by 3% on average."}, "notes": ["In a magnet one shift for all transitions is crude, and those within an ion's own shell, which colour many such crystals, are missing. Local fields would lower the index and the absorption most for light polarised perpendicular to its layers. In our tests on four layered semiconductors, that index less the one within the layers was 0.2 to 0.6 too high, so a large birefringence may be half the real one, and a small one many times too small or of the wrong sign. If p, d or f levels of W form a band edge, spin–orbit coupling mixes them, which can brighten a weak or forbidden transition, though not one that parity forbids, and can shrink the spread between polarisations.", "HSE06 can open a false gap in a magnetic chalcogenide, pnictide or intermetallic compound of V, Cr, Fe, Co or Ni that is really a metal, or make a real gap far too wide: in one of our tests three times the measured one.", "The onsets share the error of HSE06's gap. In our tests on 44 magnetic insulators of 3d metals, HSE06 missed the measured gap, mostly an edge of absorption, by 0.7 eV on average, and was usually too wide.", "The remaining notes are on the crystal's structure and ground state.", "r²SCAN+rVV10 can choose the wrong magnetic order, or give one to a crystal that really has none."], "caution": "The crystal's structure or ground state is in some doubt; see the notes after the results.", "structure": {"cell": {"a": 3.238, "c": 12.707}, "sites": [["V", "1a", 0, 0, 0], ["W", "1d", "1/3", "2/3", 0.5], ["Se", "2h", "1/3", "2/3", 0.1265], ["S", "2g", 0, 0, 0.3788]], "relaxed_in": "r²SCAN+rVV10", "starting_structure": "a calculated one, made by putting other elements into a structure from the Materials Project or the Crystallography Open Database and relaxing it with the learned potential PET-OMat"}, "values": {"refractive_index_at_long_wavelengths": 3.57, "electronic_permittivity": 12.8, "refractive_index_at_589_nm": 4.07, "refractive_index_at_589_nm_by_polarisation": {"across c": 4.36, "along c": 3.42}, "birefringence_at_long_wavelengths": 0.843, "birefringence_at_589_nm": 0.937, "abbe_number": null, "onset_of_direct_absorption_at_1_per_μm_eV": 1.27, "onset_above_band_gap_eV": 0.54, "onset_of_direct_absorption_at_10_per_μm_eV": 1.42, "direct_absorption_at_589_nm_per_μm": 14, "efficiency_of_an_ideal_solar_cell_0.5_μm_thick_by_direct_absorption_percent": 14.6}, "ground_state": {"method": "r²SCAN+rVV10", "program": "dft", "energy_above_hull_meV_per_atom": 21, "magnetic_order": "ferromagnetic", "kind_of_order_is_decided_in_this_method": false}, "notes_on_the_results": {"notes": ["Every transition is moved up by 0.43 eV, which makes the least direct gap 1.27 eV, as in HSE06. The band gap in HSE06 is 0.72 eV, and without a phonon or the flip of a spin nothing is absorbed between the two.", "The transition across r²SCAN+rVV10's least direct gap, at K, is weak: its Kane energy 2|p|²/m is 0.67 eV, as a mean over polarisations (1.0 across c and 0.00 along c). The first transition at that point whose mean Kane energy is 1 eV or more lies 0.87 eV higher.", "Some polarisation reaches 1 per μm at 1.27 eV, and at 1.64 eV all of them do, a spread of 0.38 eV. By axis, it is first reached at 1.27 eV across c and 1.64 eV along c.", "Up to 8 eV, the mean ε₂, smoothed, has peaks of 7.2 at 1.5 eV, 7.7 at 2.3 eV, 17 at 3.9 eV and 12 at 5.3 eV.", "Light of 589 nm lies above the direct gap, so the index there is the real part of a complex one, which we haven't tested and which can change fast with the wavelength. The mean index doesn't rise from 656 nm to 486, where it is 3.75 and 3.67, so it has no Abbe number.", "Sunlight (AM1.5G) offers 59.4 mA/cm² above the band gap of 0.72 eV, of which a film 500 nm thick on a mirror, with no reflection at its front, absorbs 36.7 by direct transitions. With only the radiative loss of a perfect absorber with that gap, a film's efficiency would be 14.6%.", "The remaining notes are on the crystal's structure and ground state.", "The magnetic order is undecided, since the lowest states are too close to rank with confidence.", "The V ions lie on a symmetry axis and, by a rough count from the net moment, may have their d level partly filled, and no run started from a Jahn–Teller distortion that alternates from ion to ion. So r²SCAN+rVV10 could have missed a gap that needs such a distortion, or an order of the orbitals or charges.", "Calculated moments can open a gap as narrow as this crystal's in one that is really a metal, as r²SCAN's do in TaSe₂, though a real gap may also be wider."]}, "run_times": {"this_property": ["HSE06 single point with band energies (6 atoms, 98 k-points, bands at 5 k-points, spin-polarised): 21 s on 16 vCPUs (AMD EPYC).", "PBEsol+U single point, 4 runs (6 atoms, 50 k-points, spin-polarised): 6 to 10 s each on 4 vCPUs, summing to 32 s.", "PBEsol+U search for the lowest filling of the orbitals (6 atoms, 50 k-points, spin-polarised, light settings): 30 s on 4 vCPUs (Intel Xeon 6975P-C).", "HSE06 single point with band energies (6 atoms, 98 k-points, bands at 5 k-points, spin-polarised): 98 s on 16 vCPUs (AMD EPYC).", "r²SCAN+rVV10 single point with independent-particle optics, 2 runs (6 atoms, 900 k-points, spin-polarised): 86 s (1 k-point for the optics, 20 empty bands) and 13 min (34 empty bands) on 4 vCPUs (AMD EPYC).", "Together these used 95 vCPU-minutes."]}}